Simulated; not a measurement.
{"formula": "ZnGaSnSb3", "space_group": "Imm2", "property": "lattice thermal conductivity", "of": {"temperature_K": 600}, "method": {"name": "the phonons' Boltzmann equation with three-phonon, four-phonon and isotope scattering but none by electrons, and wave-like tunnelling between branches, on forces from r²SCAN+rVV10", "program": "The DFT code, phono3py 4.13 and FourPhonon 1.3, with our own scripts for the force constants", "known_error": "In our test of r²SCAN near 300 K on 44 crystals that are bonded in three dimensions, it lay typically 13% above single crystals' measured values and 50% above polycrystals', and one in ten was off by a factor of 2. None of those was a metal or a magnet, or held hydrogen."}, "notes": ["The crystal is taken as perfectly ordered, and any mixing of its elements on one kind of site, as in a solid solution, would usually lower the conductivity, and greatly if their masses differ widely.", "The conductivity is a mean over directions, for the perfect lattice as it is at 0 K, whether or not that survives to this temperature.", "The force constants were fitted to the forces in 244 randomly displaced supercells, without the long-range forces of Born charges, which need a gap.", "The strongest bonds set the cubic forces' share, which says little of a loosely held atom.", "The carriers' medians are weighted by the heat that each mode carries, and that of the free path needn't be the product of the other two. These medians follow whichever modes still carry the heat, so more scattering can raise them.", "Branches are counted from the lowest at each wavevector.", "The phonons' mesh has 1,734 wavevectors, and a listed mode's share of the heat is that of all its equivalent wavevectors together. The modes nearest Γ also stand for the longer waves that the mesh misses, so their shares, and those of the lowest frequencies, depend on the mesh. The four-phonon rates are sampled at random, so the lifetime and share of a mode that is scattered mostly that way can be far off.", "Tunnelling between branches is in the conductivity, and is left out of the shares of the heat and of the medians.", "The grains' walls are taken to scatter every phonon. The values by axis within one grain have the bulk crystal's tunnelling.", "An element's sites are numbered in the order in which the structure lists them.", "The heat capacity and the diffusivity too are the vibrations' alone.", "The supercells' electrons are smeared by 0.2 eV, which weakens any anomaly that comes from the Fermi surface.", "Wavevectors q are in the reciprocal axes of the conventional cell.", "The values leave out spin–orbit coupling."], "caution": "The crystal's structure or ground state is in some doubt; see the notes after the results.", "values": {"conductivity_W_per_m_K": 5.4, "conductivity_by_axis_W_per_m_K": {"a": 6.3, "b": 6.0, "c": 3.9}, "isotopically_pure_conductivity_W_per_m_K": 5.4, "conductivity_in_100_nm_grains_W_per_m_K": 3.1, "conductivity_by_axis_within_one_100_nm_grain_W_per_m_K": {"a": 3.6, "b": 3.5, "c": 2.1}, "frequency_below_which_heat_is_carried_in_100_nm_grains_cm-1": {"50%": 47, "90%": 96}, "percent_of_heat_by_the_lowest_three_branches_in_100_nm_grains": 53, "lattice_thermal_diffusivity_mm2_per_s": 4.0, "isochoric_heat_capacity_MJ_per_m3_K": 1.35, "heat_carriers": {"median_free_path_nm": 64, "median_speed_km_per_s": 2.0, "median_lifetime_ps": 33, "percent_of_heat_capacity_that_carries_half_the_heat": 1.2}, "frequency_below_which_heat_is_carried_cm-1": {"50%": 36, "90%": 79}, "percent_of_heat_by_frequency_cm-1": {"0 to 20": 20, "20 to 40": 36, "40 to 60": 26, "60 to 80": 7, "80 to 100": 5, "100 to 120": 3, "over 120": 2}, "percent_of_heat_by_branch": {"1": 23, "2": 23, "3": 24, "4": 8, "5": 6, "6": 3, "7 to 18": 14}, "modes_that_carry_the_most_heat": [{"branch": 3, "at": "q = (1/17, 1/17, 0)", "equivalent_wavevectors": 4, "frequency_cm-1": 24, "speed_km_per_s": 3.7, "lifetime_ps": 160, "percent_of_heat": 3.0}, {"branch": 3, "at": "q = (1/17, 0, 0)", "equivalent_wavevectors": 2, "frequency_cm-1": 18, "speed_km_per_s": 3.9, "lifetime_ps": 220, "percent_of_heat": 2.6}, {"branch": 3, "at": "q = (0, 1/17, 0)", "equivalent_wavevectors": 2, "frequency_cm-1": 18, "speed_km_per_s": 3.9, "lifetime_ps": 180, "percent_of_heat": 2.2}, {"branch": 3, "at": "q = (1/17, 0, 1/3)", "equivalent_wavevectors": 4, "frequency_cm-1": 30, "speed_km_per_s": 4.0, "lifetime_ps": 60, "percent_of_heat": 1.6}, {"branch": 3, "at": "q = (0, 0, 1/3)", "equivalent_wavevectors": 2, "frequency_cm-1": 22, "speed_km_per_s": 3.6, "lifetime_ps": 100, "percent_of_heat": 1.5}, {"branch": 2, "at": "q = (1/17, 1/17, 1/3)", "equivalent_wavevectors": 8, "frequency_cm-1": 20, "speed_km_per_s": 2.3, "lifetime_ps": 91, "percent_of_heat": 1.4}, {"branch": 1, "at": "q = (1/17, 1/17, 0)", "equivalent_wavevectors": 4, "frequency_cm-1": 14, "speed_km_per_s": 2.2, "lifetime_ps": 200, "percent_of_heat": 1.4}, {"branch": 3, "at": "q = (1/17, 1/17, 1/3)", "equivalent_wavevectors": 8, "frequency_cm-1": 34, "speed_km_per_s": 3.6, "lifetime_ps": 33, "percent_of_heat": 1.3}], "heat_capacity_weighted_anharmonic_linewidth_percent_of_frequency": 2.0, "cubic_forces_at_classical_thermal_displacements_percent_of_harmonic": 26, "four_phonon_percent_of_heat_carrying_phonons_scattering": 26, "tunnelling_percent_of_conductivity": 2}, "structure": {"cell": {"a": 4.409, "b": 4.43, "c": 18.604}, "sites": [["Zn", "2a", 0, 0, 0], ["Ga", "2a", 0, 0, 0.3469], ["Sn", "2a", 0, 0, 0.6698], ["Sb", "2b", 0, 0.5, 0.265], ["Sb", "2b", 0, 0.5, 0.5769], ["Sb", "2b", 0, 0.5, 0.9253]], "relaxed_in": "r²SCAN+rVV10", "starting_structure": "a calculated one, made by putting other elements into a structure from the Materials Project or the Crystallography Open Database and relaxing it with the learned potential PET-OMat"}, "ground_state": {"method": "r²SCAN+rVV10", "program": "dft", "energy_above_hull_meV_per_atom": 32, "magnetic_order": "none"}, "notes_on_the_results": {"notes": ["In r²SCAN+rVV10 the crystal has no gap, or one of under 0.1 eV. Heat that electrons carry, which is most of a good metal's, is left out, and so is their scattering of phonons. In our test, InAs, InSb and black phosphorus, whose calculated gaps are under 0.1 eV, came within 13% of their measured conductivities. Cu, TiC and θ-TaN came within 15% of the lattice's part in published calculations that have that scattering, but W was 4 times as high. Al was about 2 to 3.5 times as high as published even without it. TiN, HfN, TaC and NbC, which were checked for their high values, were 4 to 9 times as high as published lattice parts.", "The conductivity would be 42% higher without four-phonon scattering, and 1% lower in the relaxation-time approximation.", "Our own correction for the longest sound waves, which phono3py's mesh samples poorly, gives 10% of the conductivity.", "Tunnelling isn't calculated again for the mean values without four-phonon scattering, with one isotope of each element and in grains, but is held at 0.10 W/(m K).", "By the fitted force constants, the lowest optical mode at Γ is 40 cm⁻¹, moving the atoms mostly along a, with 56% of its kinetic energy on Sb (37% on Sb2 and 19% on Sb1), 25% on Zn and 19% on Sn; and the lowest mode of the waves that double the cell, at the zone-boundary point q = (0, 0, 1), is 34 cm⁻¹, moving the atoms mostly along a, with 58% of its kinetic energy on Sb (27% on Sb2 and 16% on Sb1), 20% on Zn and 13% on Sn. Under 40 cm⁻¹ the fit can be off by tens of cm⁻¹, and can hide a weak instability.", "A separate calculation of its harmonic spectrum, by frozen waves, found no imaginary mode at its own wavevectors.", "The remaining notes are on the crystal's structure and ground state.", "The ground state's bands, in r²SCAN+rVV10, touch or overlap only slightly, and that functional can close a real gap."]}, "run_times": {"this_property": ["Drawing of randomly displaced supercells: 1 s on 4 vCPUs (AMD EPYC).", "r²SCAN+rVV10 single point, 248 runs: from 11 s (18 atoms, 36 k-points) to 61 s (30 atoms, 36 k-points) on 16 vCPUs (AMD EPYC), summing to 92 min.", "phono3py and FourPhonon, phonon Boltzmann transport with three-phonon scattering and randomly sampled four-phonon processes, after a fit of force constants to given forces (6 atoms, 1,734 three-phonon q-points): 5.2 min on 16 vCPUs (AMD EPYC).", "Together these used 26 vCPU-hours."]}}